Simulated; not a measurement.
{"formula": "YMgScSe4", "space_group": "Imma", "property": "band gap", "method": {"name": "HSE06, without phonons or spin–orbit coupling, but for the values that name the coupling", "program": "dft", "known_error": "In our tests on 150 semiconductors to which it gave 1 to 4 eV, HSE06 missed the measured gap by 0.3 eV on average, and was up to about 1 eV too narrow in ionic ones."}, "notes": ["The change that spin–orbit coupling makes to the gap is from HSE06 made self-consistent with it.", "In our tests on 16 gaps under 4 eV, HSE06 with the coupling was 0.2 eV narrower than measured on average, and it can be 1 eV narrower in an ionic crystal."], "structure": {"cell": {"a": 7.972, "b": 8.092, "c": 11.37}, "sites": [["Y", "4a", 0, 0, 0], ["Mg", "4e", 0, 0.25, 0.6267], ["Sc", "4c", 0.25, 0.25, 0.25], ["Se", "8h", 0, 0.0191, 0.2497], ["Se", "8i", 0.2468, 0.25, 0.0117]], "relaxed_in": "r²SCAN+rVV10", "starting_structure": "a calculated one from the Alexandria database"}, "values": {"band_gap_eV": 2.07, "gap_type": "direct", "valence_top_at": "Γ", "conduction_bottom_at": "Γ", "least_direct_gap_eV": 2.07, "band_gap_with_spin_orbit_eV": 1.93, "least_direct_gap_with_spin_orbit_eV": 1.93}, "ground_state": {"method": "r²SCAN+rVV10", "program": "dft", "energy_above_hull_meV_per_atom": 13, "band_gap_eV": 1.59, "magnetic_order": "none"}, "run_times": {"this_property": ["HSE06 single point with band energies, 2 runs (14 atoms): 22 s (16 k-points, bands at 2 k-points) and 26 s (3×3×3 k-mesh, bands at 3 k-points) on 16 vCPUs (AMD EPYC).", "r²SCAN+SOC single point with band energies (14 atoms, 16 k-points, with a search for the band edges over many further k-points): 24 s on 16 vCPUs (AMD EPYC).", "HSE06+SOC single point (14 atoms, 16 k-points): 78 s on 16 vCPUs (AMD EPYC).", "r²SCAN single point, 2 runs (14 atoms): 9 s (3×3×3 k-mesh) and 19 s (5×5×5 k-mesh) on 4 vCPUs (AMD EPYC).", "r²SCAN single point with band energies (14 atoms, 3×3×3 k-mesh, bands at 53 k-points): 7 s on 16 vCPUs (AMD EPYC).", "r²SCAN single point with band energies (14 atoms, 3×3×3 k-mesh, bands at 4 k-points): 10 s on 4 vCPUs (AMD EPYC).", "Together these used 44 vCPU-minutes."]}}